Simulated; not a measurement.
{"formula": "CoRhSb2", "space_group": "Pmma", "property": "plasma frequency and Fermi velocity", "method": {"name": "r²SCAN", "program": "The DFT code and BoltzTraP2 26.3.1", "known_error": "In our tests on 28 metals, its plasma frequencies missed the measured ones by 13% in the median and were mostly too high, most of all in the magnets Fe and FeSn, at 1.7 and 2.6 times the measured."}, "notes": ["BoltzTraP2 interpolated the bands from 2237 irreducible k-points. The sums over the Fermi surface are at 300 K, without spin–orbit coupling. The plasma frequency is Drude's, unscreened. All electrons are taken to have one mean free path λ, which isn't calculated. Correlations that make electrons heavier are left out.", "These are the figures of the magnetic order that is given, and can change much with that order.", "The remaining notes are on the crystal's structure and ground state.", "r²SCAN puts the magnetic metals Cr, Fe and Co too low in energy beside many of their compounds, so one that has been made can seem unstable, most of all where that element is among its competing phases.", "r²SCAN can give a metal moments that are too large, or that the real one lacks, and can choose the wrong order."], "values": {"plasma_frequency_eV": 3.39, "rms_fermi_velocity_1e5_m_per_s": 4.01, "resistivity_times_mean_free_path_1e-16_ohm_m2": 18.7, "lowest_plasma_frequency_eV": 3.25, "highest_plasma_frequency_eV": 3.57, "resistivity_times_mean_free_path_along_best_axis_1e-16_ohm_m2": 18.1, "resistivity_times_mean_free_path_along_worst_axis_1e-16_ohm_m2": 19.3}, "structure": {"cell": {"a": 5.419, "b": 3.924, "c": 6.809}, "sites": [["Co", "2a", 0, 0, 0], ["Rh", "2d", 0, 0.5, 0.5], ["Sb", "2e", 0.25, 0, 0.3227], ["Sb", "2f", 0.25, 0.5, 0.8426]], "relaxed_in": "r²SCAN", "starting_structure": "a calculated one from the Open Quantum Materials Database"}, "ground_state": {"method": "r²SCAN", "program": "dft", "energy_above_hull_meV_per_atom": 126, "magnetic_order": "antiferromagnetic"}, "notes_on_the_results": {"notes": ["The plasma frequency is 3.57 eV along a, 3.34 along b and 3.25 along c, with a root mean square of 3.39. On their own k-mesh, these sums have 0.50 states per eV and atom at the Fermi level.", "The resistivity times λ is 18.1 × 10⁻¹⁶ Ω m² along b, 18.8 along a and 19.3 along c, with a harmonic mean of 18.7.", "The remaining notes are on the crystal's structure and ground state.", "The crystal's relaxation began in space group Pmc2_1 with 8 atoms in the primitive cell, and ended within 0.03 Å of the higher symmetry of space group Pmma."]}, "run_times": {"this_property": ["r²SCAN single point with band energies, 15 runs (16 atoms, 320 k-points, spin-polarised): from 52 s (bands at 54 k-points) to 6.0 min (bands at 320 k-points) on 16 vCPUs, summing to 41 min.", "BoltzTraP2, band interpolation and Boltzmann transport, 5 runs (16 atoms, 16 bands): from 5 s (54 irreducible k-points) to 29 s (2,237 irreducible k-points) on 4 vCPUs (Intel Xeon), summing to 61 s.", "Together these used 11 vCPU-hours."]}}